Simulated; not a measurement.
{"subject": "A step of wet etching: the Al–O bond of [Al(OH)₃–OSi(OH)₃]⁻, attacked in water by HF with H₃O⁺, with 3 further water molecules", "context": "The cluster is a free molecule that stands for one site of a silicate of Al, with no lattice to hold it. A metal starts with at most four neighbours here, fewer than it has in many solids, and so may react far more easily than its film. Its levels include its uptake of water, which is taken to be fast, so they aren't like for like with a nonmetal's. It can take up only the case's own few waters, which it shares with any second metal, so it may still have too few. The etchant is met in acidified HF. Clusters and etchants are crossed systematically, so this needn't be a workable etch, and one step's rate isn't a film's etch rate.", "cluster_smiles": "O[Si](O)(O)[O:2][Al-:1]([OH])([OH])[OH]", "etchant_smiles": "[FH:3].[OH3+]", "numbered_atoms": "1 is the centre, 2 leaves it, and 3 or an atom like it attacks. Protons on N, O, S and halogens are free to move, so the names are of the starting forms.", "total_charge": 0, "method": {"search": "A learned potential (OrbMol-v2), with a correction for the solvent that we fitted to DFT, searched at random for the complexes, intermediates and saddles, with protons passing directly or by way of the other molecules. It kept only paths on which the named etchant breaks the named bond, though a water may bind the centre too, and which leave the cluster's other bonds whole. So an attack by another of the molecules, on another bond or on a capping group may be faster. It also left out structures with a further bridge to a metal, which can be much lower. Most of that search ran on a quicker network that we taught to copy the potential, which then refined the lowest. A second search tried more of the waters on each metal, and other ways of sharing them and their protons, at the minima and saddles of the likelier paths, and a third did so again at those that then seemed to decide the barrier. DFT converged those that seemed clearly lower, and ωB97M-V chose among them. B3LYP-D4 binds each of a metal's ligands about 10 kJ/mol more weakly than ωB97M-V. That, and its liking for H₃O⁺, were then allowed for in choosing those forms, the paths and the side wells. All structures are closed shells, so no path by way of radicals, or of the solid's own electrons and holes, was searched.", "structures_and_vibrations": "B3LYP-D4 in PySCF, in a C-PCM continuum of water with SMD's radii (but at least 2 Å for metals), then converged the lowest candidates, followed each saddle downhill to both its ends by relaxations in short steps, and gave the vibrations, by differences of its forces. Its basis is def2-SVP on H to F, and def2-TZVP on heavier atoms without the main groups' f functions, with diffuse functions on N, chalcogens and halogens. Every structure, vibration and energy here is from DFT or beyond. ", "energies": "Final energies are single points by PySCF, in the def2-TZVPD basis with density fitting, in SMD's continuum of water at 25 °C, with SMD18's radii for Br and I and at least 2 Å for each metal. Elements past Kr have def2's scalar-relativistic core potentials, and there is no other relativity, no spin–orbit coupling and no counterpoise correction. The second continuum is C-PCM, with 1.2 times the van der Waals radii (1.32 Å for H, and at least 2.4 Å for metals) and no surface tensions. The values in a vacuum are on the same structures. There most ions with two or more negative charges don't bind their last electrons, which only the basis holds in. CCSD(T) is a composite estimate of its basis limit in a vacuum, with ωB97M-V's solvation energy added: Hartree–Fock in quadruple zeta, MP2's correlation extrapolated from triple and quadruple zeta (both by PySCF), and Psi4's DLPNO-CCSD(T) less its local MP2 in triple zeta, with its normal cut-offs, but for a tight one on pairs and looser ones on triples. The bases are jun-cc-pV(n+d)Z for H, B to F and Al to Cl, cc-pwCVnZ for the d block, and aug-cc-pwCVnZ less its highest diffuse shell for the heavier p block, with core potentials from Cu on. The d block's outer cores and the heavier p block's d shells are correlated, and other cores are frozen. On 14 small reactions of ours, the local approximation was 0.014 eV (0.6% of their mean size) from canonical CCSD(T) on average, and at most 0.04 eV (3%), and bound every complex a little too weakly.", "charges_and_bond_orders": "Charges, Wiberg's bond orders (both in intrinsic atomic orbitals) and frontier levels are ωB97M-V's in SMD. Atoms are numbered by their lines in that point's own structure, and angles are in degrees.", "free_energies": "A free energy adds to each method's energy the zero-point and thermal terms of a rigid rotor and harmonic oscillator, with Grimme's free-rotor entropy for soft modes, at 1 mol/L. Each state is the lowest arrangement that was found for it, with no symmetry number or entropy of conformers, so values are for one bond. Changes of conformer and of hydrogen bonds, the moves of protons away from an intermediate's centre or within the reactants' and products' complexes, and a metal's uptake of water are all taken to be fast.", "barriers_and_rates": "The barrier is the largest rise in free energy along the path, from the separate reactants, their complex, or any intermediate that is reached before that rise's top. B3LYP-D4, with estimated thermal terms, judges which minima off the path are so reached. But where such a minimum seemed deep enough to raise the barrier, and its way in lay within about 30 kJ/mol of that top, ωB97M-V at 25 °C settles it for all methods. Every method's barrier is along the path that is lowest by ωB97M-V, which needn't be its own lowest. Rates are Eyring's, with no tunnelling or recrossing. The continuum is that of pure water at 25 °C at every temperature, which is a rough stand-in for a hot or concentrated bath, and its own entropy is counted in the energy. Bringing molecules together costs a gas's entropy here, so a barrier from the separate reactants probably grows too fast with temperature, by roughly 15 kJ/mol in 100 K, and these rates give no reliable activation energy."}, "known_errors": "These calculations missed their check against measurements, in every method. On 31 measured rates of molecules in water, ωB97M-V's barriers are 13 kJ/mol (17%) off on average, which is over a hundredfold in rate. It orders 49 of 53 clearly different pairs of molecules' rates rightly, but its differences are about as far off as the measured ones are large. Against 19 etch rates of Si, Ge and their compounds, each taken as one site's barrier, it's 27 kJ/mol (30%) off, and orders only 16 of 21 clear pairs rightly, so it doesn't predict selectivities. Its 22 activation energies are 30 kJ/mol (51%) too low on average. No molecule tested an oxidation, fluoride's attack on Si, or any bond of Si or Ge but Si–O, and nothing tested HfO₂, ZrO₂, a low-k film or any III–V compound but AlN. For metals, ωB97M-V's barriers are 15 kJ/mol (29%) too low on average for eight exchanges on dissolved Al and Ga. Against nine etch rates of metals' oxides they are 44 (54%) too low, and order only 8 of 14 clear pairs rightly. In our own tests, three new searches in place of the one, with an earlier and less thorough way of following them up, moved 102 barriers by 4 kJ/mol (6%) on average, 13 of them by over 10, and by at most 26. Converging and vibrating the structures again in a triple-zeta basis on every atom moved 21 smaller cases' barriers by 1.2 kJ/mol (1.4%) on average, and by at most 4. The forces leave out the grid's response. Adding it, on a finer grid, moved 34 structures' free energies by 0.3 kJ/mol on average (0.4% of a typical barrier), and by at most 3.", "separate_reactants": {"about": "The zero of every level is the cluster alone at 1 mol/L, and the etchant together with its waters at 1 mol/L, each in the continuum. That leaves out the coming together of HF and H₃O⁺ from a dilute bath, whose free energy is +21 kJ/mol by ωB97M-V at 1 mol/L, from three waters round each. Its metal has taken up no more water there, so the other levels include any that it then binds.", "cluster": {"centre": "Al2", "centre's_charge": 1.51, "centre's_neighbours": [{"atoms": "Al2–O5", "group": "O(Si), which leaves", "length_ang": 1.773, "bond_order": 0.53, "charge": -1.09, "hydrogen_bonds_accepted": 0}, {"atoms": "Al2–O1", "group": "OH", "length_ang": 1.759, "bond_order": 0.62, "charge": -1.0, "hydrogen_bonds_accepted": 0, "angle_from_the_leaving_atom": 112}, {"atoms": "Al2–O3", "group": "OH", "length_ang": 1.759, "bond_order": 0.62, "charge": -1.0, "hydrogen_bonds_accepted": 0, "angle_from_the_leaving_atom": 113}, {"atoms": "Al2–O4", "group": "OH", "length_ang": 1.779, "bond_order": 0.57, "charge": -0.96, "hydrogen_bonds_accepted": 1, "angle_from_the_leaving_atom": 101}], "highest_filled_eV": -10.406, "lowest_empty_eV": 0.567}, "etchant_with_its_waters": {"molecules": "HF + H₃O⁺ + 3 H₂O", "highest_filled_eV": -12.274, "imaginary_modes_counted_as_real_per_cm": ["30i"]}}, "mechanism": "binding first: the metal takes a new group, beside its waters or in place of one, and the bond breaks afterwards", "lowest_path_found": [{"point": "the reactants' complex", "molecules": "AlSiH₁₂O₉⁺ + F⁻ + 2 H₂O", "free_energy_at_25_C_kJ_per_mol": {"ωB97M-V": -54.7, "PBE0-D3(BJ)": -41.4, "r²SCAN-D4": -52.6, "LC-ωPBE-D3(BJ)": -48.3, "ωB97M-V in C-PCM": -75.4}, "energy_without_thermal_terms_by_ωB97M-V_kJ_per_mol": -137.6, "centre": "Al6", "centre's_charge": 1.45, "centre's_neighbours": [{"atoms": "Al6–O5", "group": "O(Si), which leaves", "length_ang": 1.801, "bond_order": 0.49, "charge": -1.08, "hydrogen_bonds_accepted": 0}, {"atoms": "Al6–O7", "group": "OH₂", "length_ang": 1.974, "bond_order": 0.34, "charge": -0.73, "hydrogen_bonds_accepted": 0, "angle_from_the_leaving_atom": 90}, {"atoms": "Al6–O8", "group": "OH₂", "length_ang": 1.978, "bond_order": 0.33, "charge": -0.71, "hydrogen_bonds_accepted": 0, "angle_from_the_leaving_atom": 87}, {"atoms": "Al6–O9", "group": "OH₂", "length_ang": 1.96, "bond_order": 0.34, "charge": -0.72, "hydrogen_bonds_accepted": 0, "angle_from_the_leaving_atom": 89}, {"atoms": "Al6–O12", "group": "OH₂", "length_ang": 2.021, "bond_order": 0.32, "charge": -0.7, "hydrogen_bonds_accepted": 0, "angle_from_the_leaving_atom": 89}, {"atoms": "Al6–O13", "group": "OH", "length_ang": 1.797, "bond_order": 0.57, "charge": -1.01, "hydrogen_bonds_accepted": 0, "angle_from_the_leaving_atom": 179}], "imaginary_modes_counted_as_real_per_cm": ["51i"]}, {"point": "saddle 1", "what": "Between the two ends of its descents, Al6–F10 forms.", "unstable_mode_per_cm": "125i", "that_mode_mostly_changes": ["Al6–F10"], "free_energy_at_25_C_kJ_per_mol": {"ωB97M-V": -12.7, "PBE0-D3(BJ)": -15.0, "r²SCAN-D4": -17.5, "LC-ωPBE-D3(BJ)": -10.9, "ωB97M-V in C-PCM": -29.3}, "energy_without_thermal_terms_by_ωB97M-V_kJ_per_mol": -92.2, "centre": "Al6", "centre's_charge": 1.55, "centre's_neighbours": [{"atoms": "Al6–O5", "group": "O(Si), which leaves", "length_ang": 1.727, "bond_order": 0.59, "charge": -1.07, "hydrogen_bonds_accepted": 0}, {"atoms": "Al6–O7", "group": "OH₂", "length_ang": 1.845, "bond_order": 0.42, "charge": -0.74, "hydrogen_bonds_accepted": 0, "angle_from_the_leaving_atom": 99}, {"atoms": "Al6–O8", "group": "OH", "length_ang": 1.732, "bond_order": 0.67, "charge": -0.99, "hydrogen_bonds_accepted": 0, "angle_from_the_leaving_atom": 124}, {"atoms": "Al6–O9", "group": "OH₂", "length_ang": 1.819, "bond_order": 0.45, "charge": -0.77, "hydrogen_bonds_accepted": 0, "angle_from_the_leaving_atom": 113}, {"atoms": "Al6–F10", "group": "F", "length_ang": 2.721, "bond_order": 0.12, "charge": -0.68, "hydrogen_bonds_accepted": 2, "angle_from_the_leaving_atom": 84}]}, {"point": "intermediate 1", "what": "an intermediate with the bond whole, and a new group other than water on the metal", "molecules": "AlSiH₆O₆F + 5 H₂O", "free_energy_at_25_C_kJ_per_mol": {"ωB97M-V": -78.6, "PBE0-D3(BJ)": -82.3, "r²SCAN-D4": -79.1, "LC-ωPBE-D3(BJ)": -74.4, "ωB97M-V in C-PCM": -103.5}, "energy_without_thermal_terms_by_ωB97M-V_kJ_per_mol": -157.0, "centre": "Al6", "centre's_charge": 1.6, "centre's_neighbours": [{"atoms": "Al6–O5", "group": "O(Si), which leaves", "length_ang": 1.729, "bond_order": 0.59, "charge": -1.07, "hydrogen_bonds_accepted": 0}, {"atoms": "Al6–O8", "group": "OH", "length_ang": 1.745, "bond_order": 0.61, "charge": -0.94, "hydrogen_bonds_accepted": 1, "angle_from_the_leaving_atom": 109}, {"atoms": "Al6–O9", "group": "OH₂", "length_ang": 1.831, "bond_order": 0.43, "charge": -0.77, "hydrogen_bonds_accepted": 0, "angle_from_the_leaving_atom": 109}, {"atoms": "Al6–F10", "group": "F", "length_ang": 1.699, "bond_order": 0.56, "charge": -0.66, "hydrogen_bonds_accepted": 0, "angle_from_the_leaving_atom": 112}]}, {"point": "saddle 2", "what": "Between the two ends of its descents, H22 moves from O11 to O5.", "unstable_mode_per_cm": "614i", "that_mode_mostly_changes": ["O5–H22", "O11–H22"], "free_energy_at_25_C_kJ_per_mol": {"ωB97M-V": -52.0, "PBE0-D3(BJ)": -51.2, "r²SCAN-D4": -59.4, "LC-ωPBE-D3(BJ)": -46.9, "ωB97M-V in C-PCM": -72.0}, "energy_without_thermal_terms_by_ωB97M-V_kJ_per_mol": -126.0, "note": "By ωB97M-V, with the thermal terms, it lies under a neighbouring minimum, and so is no barrier from that side.", "centre": "Al6", "centre's_charge": 1.52, "centre's_neighbours": [{"atoms": "Al6–O5", "group": "O(Si), which leaves", "length_ang": 1.901, "bond_order": 0.4, "charge": -0.95, "hydrogen_bonds_accepted": 1}, {"atoms": "Al6–O7", "group": "OH", "length_ang": 1.789, "bond_order": 0.54, "charge": -0.89, "hydrogen_bonds_accepted": 2, "angle_from_the_leaving_atom": 93}, {"atoms": "Al6–O8", "group": "OH₂", "length_ang": 2.079, "bond_order": 0.29, "charge": -0.69, "hydrogen_bonds_accepted": 0, "angle_from_the_leaving_atom": 176}, {"atoms": "Al6–O9", "group": "OH", "length_ang": 1.77, "bond_order": 0.58, "charge": -0.94, "hydrogen_bonds_accepted": 1, "angle_from_the_leaving_atom": 93}, {"atoms": "Al6–F10", "group": "F", "length_ang": 1.738, "bond_order": 0.5, "charge": -0.64, "hydrogen_bonds_accepted": 1, "angle_from_the_leaving_atom": 93}], "other_changing_bonds": [{"atoms": "O5–H22", "length_ang": 1.212, "bond_order": 0.4}, {"atoms": "O11–H22", "length_ang": 1.208, "bond_order": 0.42}]}, {"point": "intermediate 2", "what": "an intermediate with the bond whole, and a new group other than water on the metal", "molecules": "AlSiH₈O₇F + 4 H₂O", "free_energy_at_25_C_kJ_per_mol": {"ωB97M-V": -51.4, "PBE0-D3(BJ)": -47.2, "r²SCAN-D4": -53.5, "LC-ωPBE-D3(BJ)": -44.2, "ωB97M-V in C-PCM": -72.9}, "energy_without_thermal_terms_by_ωB97M-V_kJ_per_mol": -132.8, "centre": "Al6", "centre's_charge": 1.53, "centre's_neighbours": [{"atoms": "Al6–O5", "group": "OH(Si), which leaves", "length_ang": 1.955, "bond_order": 0.35, "charge": -0.88, "hydrogen_bonds_accepted": 0}, {"atoms": "Al6–O7", "group": "OH", "length_ang": 1.782, "bond_order": 0.55, "charge": -0.9, "hydrogen_bonds_accepted": 2, "angle_from_the_leaving_atom": 91}, {"atoms": "Al6–O8", "group": "OH₂", "length_ang": 2.033, "bond_order": 0.31, "charge": -0.69, "hydrogen_bonds_accepted": 0, "angle_from_the_leaving_atom": 176}, {"atoms": "Al6–O9", "group": "OH", "length_ang": 1.766, "bond_order": 0.58, "charge": -0.93, "hydrogen_bonds_accepted": 1, "angle_from_the_leaving_atom": 90}, {"atoms": "Al6–F10", "group": "F", "length_ang": 1.731, "bond_order": 0.51, "charge": -0.63, "hydrogen_bonds_accepted": 1, "angle_from_the_leaving_atom": 91}]}, {"point": "saddle 3", "what": "Between the two ends of its descents, Al6–O5 breaks.", "unstable_mode_per_cm": "63i", "that_mode_mostly_changes": ["O5–Al6"], "free_energy_at_25_C_kJ_per_mol": {"ωB97M-V": -38.1, "PBE0-D3(BJ)": -33.9, "r²SCAN-D4": -37.9, "LC-ωPBE-D3(BJ)": -28.4, "ωB97M-V in C-PCM": -62.9}, "energy_without_thermal_terms_by_ωB97M-V_kJ_per_mol": -127.6, "centre": "Al6", "centre's_charge": 1.56, "centre's_neighbours": [{"atoms": "Al6–O5", "group": "OH(Si), which leaves", "length_ang": 2.442, "bond_order": 0.16, "charge": -0.87, "hydrogen_bonds_accepted": 0}, {"atoms": "Al6–O7", "group": "OH", "length_ang": 1.766, "bond_order": 0.58, "charge": -0.93, "hydrogen_bonds_accepted": 1, "angle_from_the_leaving_atom": 79}, {"atoms": "Al6–O8", "group": "OH₂", "length_ang": 1.844, "bond_order": 0.41, "charge": -0.75, "hydrogen_bonds_accepted": 0, "angle_from_the_leaving_atom": 82}, {"atoms": "Al6–O9", "group": "OH", "length_ang": 1.764, "bond_order": 0.59, "charge": -0.94, "hydrogen_bonds_accepted": 1, "angle_from_the_leaving_atom": 78}, {"atoms": "Al6–F10", "group": "F", "length_ang": 1.739, "bond_order": 0.52, "charge": -0.68, "hydrogen_bonds_accepted": 0, "angle_from_the_leaving_atom": 180}]}, {"point": "the products' complex", "molecules": "SiH₄O₄ + AlH₄O₃F + 4 H₂O", "free_energy_at_25_C_kJ_per_mol": {"ωB97M-V": -61.3, "PBE0-D3(BJ)": -66.6, "r²SCAN-D4": -64.7, "LC-ωPBE-D3(BJ)": -57.6, "ωB97M-V in C-PCM": -83.7}, "energy_without_thermal_terms_by_ωB97M-V_kJ_per_mol": -139.5, "centre": "Al6", "centre's_charge": 1.62, "centre's_neighbours": [{"atoms": "Al6–O5", "group": "OH(Si), which leaves", "length_ang": 4.264, "bond_order": 0, "charge": -0.91, "hydrogen_bonds_accepted": 1}, {"atoms": "Al6–O7", "group": "OH", "length_ang": 1.762, "bond_order": 0.56, "charge": -0.9, "hydrogen_bonds_accepted": 2}, {"atoms": "Al6–O8", "group": "OH", "length_ang": 1.747, "bond_order": 0.6, "charge": -0.94, "hydrogen_bonds_accepted": 1}, {"atoms": "Al6–O9", "group": "OH₂", "length_ang": 1.812, "bond_order": 0.45, "charge": -0.77, "hydrogen_bonds_accepted": 0}, {"atoms": "Al6–F10", "group": "F", "length_ang": 1.699, "bond_order": 0.57, "charge": -0.66, "hydrogen_bonds_accepted": 0}]}], "barrier": {"at_25_C_kJ_per_mol": {"ωB97M-V": 42.0, "PBE0-D3(BJ)": 48.4, "r²SCAN-D4": 41.2, "LC-ωPBE-D3(BJ)": 46.0, "ωB97M-V in C-PCM": 46.2}, "range_over_the_methods_kJ_per_mol": 7.2, "that_range_as_percent_of_ωB97M-V's_barrier": 17, "by_ωB97M-V_it_runs": "from the reactants' complex to saddle 1", "its_parts_by_ωB97M-V_kJ_per_mol": {"energy_in_a_vacuum": 92.1, "the_continuum": -46.7, "zero_point_energy": -4.3, "thermal_enthalpy": -2.7, "minus_T_times_entropy": 3.6}, "the_same_rise_by_the_structures'_B3LYP-D4_kJ_per_mol": 25.3}, "rates": [{"celsius": 25, "barrier_by_ωB97M-V_kJ_per_mol": 42.0, "log10_of_the_rate_per_second_with_1_mol_per_L_of_etchant_with_its_parts_together": {"ωB97M-V": 5.4, "PBE0-D3(BJ)": 4.3, "r²SCAN-D4": 5.6, "LC-ωPBE-D3(BJ)": 4.7, "ωB97M-V in C-PCM": 4.7}}, {"celsius": 80, "barrier_by_ωB97M-V_kJ_per_mol": 43.0, "log10_of_the_rate_per_second_with_1_mol_per_L_of_etchant_with_its_parts_together": {"ωB97M-V": 6.5, "PBE0-D3(BJ)": 5.5, "r²SCAN-D4": 6.5, "LC-ωPBE-D3(BJ)": 5.8, "ωB97M-V in C-PCM": 5.9}}], "net_reaction": {"about": "That bond's reaction with the neutral reagent, between separate molecules in the continuum with no explicit water, each at 1 mol/L but for water, which is pure. Against eight measured equilibria, ωB97M-V's net reactions are 28 kJ/mol (109%) too favourable for the four in which HF replaces a borate's OH, and 6 (47%) off on average for the rest. Against the NBS tables (Wagman et al., J. Phys. Chem. Ref. Data 11, Suppl. 2, 1982), ωB97M-V in SMD hydrates a lone HF 14 kJ/mol (43%) too weakly, and a water 4 kJ/mol (16%) too strongly, which by itself makes the side with HF too high.", "smiles": "F + [OH][Al-]([OH])([OH])[O][Si](O)(O)O >> O[Si](O)(O)O + [OH][Al-]([OH])([OH])[F]", "free_energy_at_25_C_kJ_per_mol": {"ωB97M-V": -41.4, "PBE0-D3(BJ)": -39.5, "r²SCAN-D4": -41.3, "LC-ωPBE-D3(BJ)": -41.2, "CCSD(T)": -41.3, "ωB97M-V in C-PCM": -36.6}, "energy_without_thermal_terms_by_ωB97M-V_kJ_per_mol": -28.7}, "starts_in_the_search": 10608, "series": ["[M(OH)₃–OSi(OH)₃]⁻, in which what changes is the element M", "[Al(OH)₃–OSi(OH)₃]⁻ with each etchant"], "structures_ang": {"the separate cluster": ["O 1.105 -1.327 -2.375", "Al 0.993 -0.065 -1.155", "O 2.656 0.481 -0.985", "O -0.158 1.234 -1.548", "O 0.311 -0.672 0.365", "Si -0.845 -0.169 1.360", "O -0.302 0.356 2.824", "O -1.900 -1.383 1.733", "O -1.627 1.117 0.699", "H 0.286 -1.773 -2.626", "H 2.823 1.187 -0.347", "H 0.060 1.892 -2.220", "H 0.039 -0.305 3.444", "H -2.213 -1.940 1.004", "H -1.228 1.368 -0.175"], "the reactants' complex": ["O -1.775 -2.086 1.177", "Si -1.186 -1.505 -0.230", "O -2.390 -0.680 -1.042", "O -0.701 -2.759 -1.196", "O 0.051 -0.529 -0.076", "Al 0.560 1.198 -0.091", "O -0.632 1.548 1.443", "O 1.670 0.753 -1.666", "O 2.042 0.738 1.106", "F -1.167 -0.366 2.988", "O 1.080 -1.494 -2.994", "O -0.980 1.619 -1.331", "O 1.097 2.913 -0.108", "O 1.383 -0.832 3.106", "H -1.602 -1.470 1.953", "H -3.305 -0.755 -0.734", "H 0.451 -2.020 -2.451", "H -0.459 2.352 1.954", "H 1.538 -1.764 2.891", "H 1.826 0.120 1.875", "H -0.854 0.800 2.096", "H 2.528 1.492 1.473", "H 0.390 -0.723 3.117", "H 1.881 1.459 -2.296", "H -1.681 0.920 -1.314", "H -1.424 2.468 -1.179", "H 0.972 3.398 -0.934", "H 1.428 -0.064 -2.191", "H 0.619 -1.337 -3.832", "H -1.359 -3.394 -1.515"], "saddle 1": ["O 2.444 0.221 -0.768", "Si 2.112 0.510 0.834", "O 3.030 1.782 1.333", "O 2.550 -0.737 1.784", "O 0.536 0.787 0.901", "Al -1.023 0.145 1.278", "O -2.075 1.433 0.479", "O -1.665 0.075 2.886", "O -1.458 -1.294 0.255", "F 0.405 -1.713 2.661", "O 0.551 0.846 -2.615", "O -1.218 2.623 -1.590", "O -0.570 -3.528 1.208", "O -1.361 -1.071 -2.308", "H 3.368 0.134 -1.048", "H 3.031 2.582 0.787", "H 1.745 -1.204 2.188", "H -1.737 1.934 -0.362", "H 0.951 1.007 -3.483", "H -1.435 -1.210 -0.763", "H -3.038 1.332 0.420", "H -1.150 -2.225 0.521", "H -0.676 -0.380 -2.499", "H -1.167 -0.588 3.393", "H -0.770 3.452 -1.359", "H -0.519 2.043 -1.992", "H 0.119 -3.941 0.666", "H -0.086 -2.926 1.857", "H 1.296 0.633 -2.000", "H -2.190 -0.719 -2.666"], "intermediate 1": ["O 1.255 -0.596 -1.407", "Si -0.311 -0.484 -1.913", "O -0.637 0.983 -2.567", "O -0.348 -1.608 -3.110", "O -1.333 -0.802 -0.715", "Al -1.720 -0.564 0.953", "O 0.971 -2.864 2.130", "O -2.495 0.989 1.137", "O -0.167 -0.568 1.923", "F -2.605 -1.869 1.588", "O 0.794 3.399 0.245", "O -1.661 2.702 -0.720", "O 1.995 -3.054 -0.366", "O 1.672 0.940 0.810", "H 1.503 -0.026 -0.636", "H -1.049 1.649 -1.961", "H -1.157 -1.687 -3.635", "H 1.709 -2.893 2.759", "H 1.740 -2.203 -0.797", "H -2.049 2.124 -0.002", "H 0.550 0.057 1.586", "H 1.379 -2.990 1.231", "H -0.107 3.234 -0.133", "H 1.302 3.799 -0.478", "H 0.290 -1.474 2.059", "H -2.342 3.351 -0.952", "H 1.570 -3.743 -0.899", "H 1.395 1.882 0.621", "H 2.544 0.985 1.230", "H -2.688 1.333 2.019"], "saddle 2": ["O -0.742 2.287 2.089", "Si -0.958 2.269 0.473", "O -0.014 3.331 -0.331", "O -2.543 2.660 0.312", "O -0.635 0.769 -0.128", "Al 0.864 -0.002 -1.005", "O 1.472 -0.751 0.501", "O 2.424 -0.863 -2.077", "O 1.449 1.575 -1.559", "F -0.130 -1.001 -2.022", "O -2.166 -0.938 0.646", "O 1.407 0.798 2.716", "O -0.268 -2.308 1.854", "O -2.595 -2.019 -1.753", "H 0.056 1.783 2.405", "H 0.661 2.848 -0.894", "H -2.876 2.853 -0.577", "H 2.313 -1.223 0.431", "H 3.331 -0.631 -1.813", "H 2.243 1.641 -2.103", "H -2.446 -1.427 -0.180", "H -1.416 -0.076 0.254", "H 0.428 -1.795 1.358", "H -1.553 -1.559 1.145", "H 1.489 0.230 1.902", "H 2.221 1.322 2.745", "H -0.168 -3.227 1.562", "H 2.414 -1.831 -2.154", "H -1.685 -1.728 -1.987", "H -2.578 -2.986 -1.811"], "intermediate 2": ["O -0.774 2.218 2.119", "Si -0.952 2.282 0.506", "O 0.054 3.303 -0.256", "O -2.521 2.694 0.312", "O -0.645 0.775 -0.151", "Al 0.899 -0.025 -1.045", "O 1.472 -0.728 0.489", "O 2.422 -0.867 -2.096", "O 1.424 1.572 -1.584", "F -0.137 -1.013 -2.019", "O -2.278 -0.969 0.675", "O 1.418 0.812 2.711", "O -0.249 -2.292 1.898", "O -2.605 -2.092 -1.812", "H 0.045 1.739 2.432", "H 0.700 2.811 -0.852", "H -2.833 2.929 -0.574", "H 2.309 -1.210 0.443", "H 3.330 -0.600 -1.872", "H 2.226 1.675 -2.111", "H -2.523 -1.465 -0.143", "H -1.328 0.049 0.171", "H 0.416 -1.769 1.377", "H -1.652 -1.561 1.164", "H 1.498 0.247 1.894", "H 2.214 1.365 2.719", "H -0.122 -3.212 1.624", "H 2.437 -1.837 -2.155", "H -1.694 -1.773 -1.991", "H -2.553 -3.058 -1.873"], "saddle 3": ["O -2.629 0.292 2.531", "Si -1.542 0.721 1.381", "O -2.219 1.522 0.125", "O -0.490 1.638 2.210", "O -0.840 -0.584 0.663", "Al -0.728 -1.210 -1.695", "O -2.291 -0.392 -1.630", "O 0.669 -0.007 -1.678", "O -0.319 -2.730 -0.898", "F -0.654 -1.664 -3.372", "O 1.123 -2.319 1.272", "O 1.779 2.231 0.880", "O 0.099 2.513 -1.319", "O 2.543 -0.312 0.158", "H -3.398 -0.233 2.264", "H -2.373 0.893 -0.649", "H 0.358 1.901 1.767", "H 0.666 -2.693 0.465", "H 0.432 0.979 -1.609", "H -0.130 -3.459 -1.504", "H 3.436 -0.553 -0.130", "H -2.749 -0.311 -2.478", "H 1.222 -3.037 1.914", "H -0.201 -1.145 1.161", "H 2.189 1.354 0.688", "H 2.467 2.773 1.294", "H -0.770 2.432 -0.876", "H 0.737 2.643 -0.582", "H 2.195 -1.084 0.673", "H 1.416 -0.155 -1.023"], "the products' complex": ["O 1.877 0.472 -2.415", "Si 2.032 1.256 -0.994", "O 3.347 2.233 -1.059", "O 0.798 2.276 -0.679", "O 2.174 0.115 0.180", "Al -1.707 -0.530 -1.464", "O -1.610 1.036 -0.663", "O -0.538 -0.600 -2.761", "O -1.230 -1.802 -0.264", "F -3.300 -0.892 -1.931", "O 1.259 0.677 2.600", "O -1.403 0.962 2.037", "O 1.262 -2.409 -0.133", "O -2.108 -1.651 2.167", "H 0.997 0.028 -2.584", "H 4.224 1.827 -1.105", "H -0.108 1.869 -0.663", "H 0.295 0.844 2.445", "H 1.607 1.506 2.961", "H -1.606 -1.793 0.681", "H -2.254 1.706 -0.934", "H -0.247 -2.080 -0.222", "H -3.066 -1.780 2.243", "H -0.484 -1.409 -3.289", "H 1.883 0.355 1.109", "H -1.891 1.699 2.434", "H 1.680 -1.512 -0.063", "H 1.588 -2.782 -0.967", "H -1.512 1.054 1.053", "H -1.960 -0.677 2.278"]}, "run_times": ["search by a learned potential (OrbMol-v2) plus a model of solvation (30 atoms): 1,006 s on 32 vCPUs (AMD EPYC).", "convergence of saddles, with the descents to their ends, by B3LYP-D4 in C-PCM water, in PySCF, 5 runs (30 atoms): 352 to 1,907 s each on 16 vCPUs (AMD EPYC, Intel Xeon).", "relaxation of the lowest candidates by B3LYP-D4 in C-PCM water, in PySCF, 5 runs (30 atoms): 156 to 651 s each on 16 vCPUs (AMD EPYC, Intel Xeon).", "search by a learned potential (OrbMol-v2) plus a model of solvation, 5 runs (15 to 30 atoms): 184 to 2,447 s each on 16 vCPUs (AMD EPYC, Intel Xeon).", "vibrations by B3LYP-D4 in C-PCM water, in PySCF, 8 runs (30 atoms): 621 to 1,158 s each on 32 vCPUs (AMD EPYC, Intel Xeon).", "def2-TZVPD single points in PySCF, in four functionals in SMD water, and in ωB97M-V also in C-PCM and a vacuum, 9 runs (30 atoms): 685 to 1,171 s each on 8 vCPUs (AMD EPYC, Intel Xeon).", "relaxation of the lowest candidates by B3LYP-D4 in C-PCM water, in PySCF (15 atoms): 170 s on 8 vCPUs (AMD EPYC).", "vibrations by B3LYP-D4 in C-PCM water, in PySCF (15 atoms): 213 s on 16 vCPUs (AMD EPYC).", "relaxation of the lowest candidates by B3LYP-D4 in C-PCM water, in PySCF, 8 runs (2 to 15 atoms): 12 to 165 s each on 4 vCPUs (AMD EPYC, Intel Xeon).", "vibrations by B3LYP-D4 in C-PCM water, in PySCF, 4 runs (2 to 15 atoms): 7 to 311 s each on 4 vCPUs (AMD EPYC).", "search by a learned potential (OrbMol-v2) plus a model of solvation, 3 runs (2 to 9 atoms): 11 to 208 s each on 4 vCPUs (AMD EPYC, Intel Xeon).", "def2-TZVPD single points in PySCF, in four functionals in SMD water, and in ωB97M-V also in C-PCM and a vacuum, 5 runs (2 to 15 atoms): 11 to 252 s each on 4 vCPUs (AMD EPYC, Intel Xeon)."]}